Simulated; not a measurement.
{"formula": "Rb2Sc2UTe6", "space_group": "C2/m", "property": "band gap", "method": {"name": "HSE06, without phonons or spin–orbit coupling", "program": "dft", "known_error": "We have no test on such magnets, and in our tests on four magnetic dioxides of actinides HSE06 missed the measured gap by 0.3 eV on average."}, "notes": ["Whether the gap is direct is judged in the zone of the magnetic cell, which is twice as large as the crystal's primitive cell and folds its bands.", "Spin–orbit coupling, which is left out, splits the 5f bands of uranium, and may change this gap markedly.", "HSE06 with spin–orbit coupling isn't set up here for magnets.", "The remaining notes are on the crystal's structure and ground state.", "A partly filled 5f shell has several states in r²SCAN, and a calculation can end in one that is up to 0.1 eV per atom above the lowest, with another gap and another ranking of the magnetic orders.", "The ground state's moments on uranium are the spins alone, without the orbital moments that spin–orbit coupling brings. The real moments on uranium, and their order, may be quite different, or they may vanish.", "Spin–orbit coupling, which is left out, splits the 5f bands of uranium, and may change the band gap markedly.", "r²SCAN+rVV10 can choose the wrong magnetic order, or give one to a crystal that really has none."], "structure": {"cell": {"a": 7.44, "b": 12.834, "c": 8.924, "beta": 105.44}, "sites": [["Rb", "4g", 0, 0.1631, 0], ["Sc", "4h", 0, 0.3328, 0.5], ["U", "2c", 0, 0, 0.5], ["Te", "4i", 0.2853, 0, 0.3057], ["Te", "8j", 0.2373, 0.1707, 0.6947]], "relaxed_in": "r²SCAN+rVV10", "starting_structure": "a calculated one from the Alexandria database"}, "values": {"band_gap_eV": 1.8, "gap_type": "indirect, but nearly direct", "least_direct_gap_eV": 1.81, "band_gap_with_spin_orbit_eV": null}, "ground_state": {"method": "r²SCAN+rVV10", "program": "dft", "energy_above_hull_meV_per_atom": 18, "band_gap_eV": 0.58, "magnetic_order": "antiferromagnetic"}, "notes_on_the_results": {"notes": ["HSE06 was started in more than one way, since it can stay in whichever state of an open shell it begins with.", "The run that is given began from a filling of the orbitals that a search in PBEsol+U had found, with a U on the d or f orbitals in its semilocal first stage alone.", "It ends 0.3 meV per atom below the state that HSE06 reaches from r²SCAN+rVV10's moments alone, on the same structure.", "Another state of the electrons lies only 0.3 meV per atom above this one in HSE06, and has a gap of about 1.6 eV, so the result hangs on a very small difference in energy."]}, "run_times": {"this_property": ["HSE06 single point with band energies, 2 runs (22 atoms, 12 k-points, bands at 7 k-points, spin-polarised): 57 to 91 min each on 32 vCPUs (Intel Xeon).", "PBEsol+U single point, 2 runs (22 atoms, 4 k-points, spin-polarised): 54 s to 11 min each on 4 vCPUs (Intel Xeon).", "PBEsol+U search for the lowest filling of the orbitals (22 atoms, 4 k-points, spin-polarised, light settings): 8.5 min on 4 vCPUs (Intel Xeon).", "Together these used 80 vCPU-hours."]}}